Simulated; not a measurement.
{"formula": "PrYbS3", "space_group": "Cmcm", "property": "magnetic moments under pressure", "method": {"name": "r²SCAN, from cells of slightly less and more volume with the shape and atoms relaxed, at 0 K", "program": "our DFT code", "known_error": "In our tests of r²SCAN on three strongly magnetic metals, the net moment's fall with pressure was within 12% of the measured one in two of them, but three times too small in YFe₂, and in 29 crystals whose d ln m/d ln V was 1 or more, another meta-GGA found no magnetic order in half, and typically differed by a factor of two in the rest; none of those tests used our PAW files with 4f in the core."}, "notes": ["The values leave out spin–orbit coupling.", "The remaining notes are on the crystal's structure and ground state.", "One compound that might be among its lowest competing phases, Pr₄Yb₁₁S₂₂ (structure by analogy, space group C2/m, with 37 atoms in its primitive cell), went uncalculated, so the energy above the hull may be too low.", "Pr is calculated as trivalent, with its 4f electrons held in the core, so their moment and levels are left out. Its PAW file is pslibrary's, regenerated with an added f projector that was set by agreement with VASP.", "r²SCAN binds trivalent Yb too weakly, by about 0.6 eV for each Yb atom beyond its usual error, and divalent YbCl₂ by 0.4, in our tests against measurement. It also puts Yb's filled 4f levels too high, which narrows the gap of a compound of divalent Yb or closes it.", "The ground state's values with spin–orbit coupling are our DFT code's without it, plus the changes that VASP finds in r²SCAN, since our DFT code can't add it with our PAW files that hold 4f electrons in the core.", "r²SCAN can give a metal moments that are too large, or that the real one lacks, and can choose the wrong order."], "caution": "Some of these results are doubtful; see the notes after them.", "structure": {"cell": {"a": 3.918, "b": 12.61, "c": 9.549}, "sites": [["Pr", "4c", 0, 0.2531, 0.25], ["Yb", "4a", 0, 0, 0], ["S", "4c", 0, 0.915, 0.25], ["S", "8f", 0, 0.3574, 0.5644]], "relaxed_in": "r²SCAN", "starting_structure": "a calculated one from the Materials Project"}, "values": {"log_moment_slope_with_log_volume": -0.41, "hydrostatic_bulk_modulus_GPa": 74.7}, "ground_state": {"method": "r²SCAN", "program": "our DFT code", "energy_above_hull_meV_per_atom": 16, "magnetic_order_without_the_4f_moments_of_Pr": "antiferromagnetic"}, "notes_on_the_results": {"notes": ["With 2% less and more volume (steps of 0.02 in ln V), and the shape and atoms relaxed, in the same magnetic order, the pressure changes by +1.56 and −1.43 GPa, which is a bulk modulus of 74.7 GPa. Each 1% of volume changes a by 0.29%, b by 0.46% and c by 0.25%.", "The integral of the spin density's size, which is 0.17 μB per atom, changes by +0.78% when squeezed and by −0.86% when stretched, so d ln m/d ln V is −0.41.", "Its elastic constants didn't settle whether the structure is mechanically stable, and these results are for it with its symmetry kept.", "The remaining notes are on the crystal's structure and ground state.", "One structure of this formula that might lie lower, PrYbS₃ (structure by analogy, space group P2_1/m, with 40 atoms in its primitive cell), went uncalculated, so the energy above the hull may be too low.", "With an open 4f shell on Yb, the crystal may really have a gap: in our tests r²SCAN left none in NaYbS₂, to which HSE06 gave 2.2 eV.", "Spin–orbit coupling takes the ground state's density of states at the Fermi level from 0.15 to 0.23 per eV per atom."]}, "run_times": {"this_property": ["Our DFT code, r²SCAN relaxation in a fixed cell, with its SCF unconverged, 4 runs (20 atoms, 240 k-points, spin-polarised): 15 to 18 min each on 16 vCPUs (AMD EPYC), summing to 65 min.", "Our DFT code, r²SCAN relaxation in a fixed cell, 4 runs (20 atoms, 240 k-points, spin-polarised): from 18 min (3 steps) to 32 min (6 steps) on 32 vCPUs (AMD EPYC), summing to 94 min.", "Our DFT code, r²SCAN relaxation in a fixed cell, 3 runs (20 atoms, 240 k-points, spin-polarised): from 21 min (3 steps) to 30 min (5 steps) on 16 vCPUs (AMD EPYC), summing to 77 min.", "Together these used 88 vCPU-hours."]}}